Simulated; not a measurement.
{"formula": "BaAl4O7", "space_group": "Pnma", "property": "Pockels effect", "method": {"name": "the symmetry of the structure as r²SCAN relaxed it, within 0.03 Å", "program": "dft", "known_error": "It is exact for that structure, but the relaxation can lose a weak distortion, and can't find one that the starting structure's symmetry forbids."}, "notes": ["The remaining notes are on the crystal's structure and ground state.", "The gap in r²SCAN is typically 20 to 30% too narrow, by our tests."], "caution": "The crystal's structure or ground state is in some doubt; see the notes after the results.", "values": {"largest_r_pm_per_V": 0.0, "largest_n3r_pm_per_V": 0.0, "largest_n3r_over_the_permittivity_along_the_field_pm_per_V": 0.0}, "structure": {"cell": {"a": 10.263, "b": 12.891, "c": 4.898}, "sites": [["Ba", "4c", 0.1663, 0.25, 0.2266], ["Al", "8d", 0.0922, 0.6319, 0.2937], ["Al", "8d", 0.1569, 0.0016, 0.7997], ["O", "4c", 0.3384, 0.25, 0.7082], ["O", "8d", 0.0693, 0.1162, 0.8025], ["O", "8d", 0.1097, 0.6134, 0.6454], ["O", "8d", 0.1899, 0.5312, 0.1453]], "relaxed_in": "r²SCAN", "starting_structure": "a calculated one from the Materials Project"}, "ground_state": {"method": "r²SCAN", "program": "dft", "energy_above_hull_meV_per_atom": 40, "magnetic_order": "none"}, "notes_on_the_results": {"notes": ["It is zero, since the crystal has an inversion centre.", "The remaining notes are on the crystal's structure and ground state.", "The crystal's relaxation began in space group Pmc2_1 with 48 atoms in the primitive cell, and ended within 0.03 Å of the higher symmetry of space group Pnma.", "Another structure of this formula, one built by analogy with a form of SrAl₄O₇, in space group C2/c, lies 23 meV per atom below the crystal."]}}